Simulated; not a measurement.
{"formula": "BeSiAs2", "space_group": "I-42d", "property": "Seebeck coefficient against doping and temperature", "of": {"carriers": "electrons"}, "method": {"name": "Boltzmann equation at a constant relaxation time, on r²SCAN's bands with spin–orbit coupling", "program": "The DFT code and BoltzTraP2 26.3.1"}, "notes": ["BoltzTraP2 interpolated the bands from 343 k-points that symmetry leaves distinct, and misses further points near the edges by about 1 meV.", "Each mass is that of one parabolic band with as many electrons and the same conductivity or Seebeck coefficient.", "The values without an axis are for grains of all orientations side by side.", "While one sign of carrier conducts, the coefficient depends on how the relaxation time changes with energy, and not on its length. The second set of values has scattering in proportion to the density of states, which in doped crystals missed measurements by more, nearly always falling short, and sometimes had the wrong sign.", "The highest power factor is sought among the dopings of 10¹⁷ to 10²¹ per cm³ that give the coefficient the carriers' own sign, and leave the Fermi level within 0.5 eV of the gap.", "Doping only moves the Fermi level in the static crystal's bands, which is crude at 10²¹ per cm³. Phonon drag and polarons are left out, and whether the crystal can be so doped or so heated isn't calculated.", "The remaining notes are on the crystal's structure and ground state.", "The gap in r²SCAN is typically 20 to 30% too narrow, by our tests."], "caution": "Some of these results are doubtful; see the notes after them.", "values": {"net_doping_per_cm3": [1e+18, 1e+19, 1e+20, 1e+21], "seebeck_coefficient_microvolt_per_K": {"300 K": [-494, -299, -127, -39], "600 K": [-593, -396, -209, -76], "900 K": [-652, -457, -265, -109]}, "seebeck_coefficient_with_scattering_by_density_of_states_microvolt_per_K": {"300 K": [-428, -237, -85, -23], "600 K": [-530, -333, -152, -43], "900 K": [-584, -391, -202, -65]}, "seebeck_coefficient_by_axis_microvolt_per_K": {"a": {"300 K": [-499, -304, -132, -41], "600 K": [-601, -404, -217, -79], "900 K": [-660, -465, -273, -112]}, "c": {"300 K": [-486, -290, -117, -36], "600 K": [-579, -382, -194, -71], "900 K": [-636, -441, -250, -102]}}, "conductivity_over_relaxation_time_1e18_per_ohm_m_s": {"300 K": [0.081, 0.8, 7.4, 59], "600 K": [0.072, 0.71, 6.9, 59], "900 K": [0.067, 0.66, 6.5, 57]}, "conductivity_over_relaxation_time_by_axis_1e18_per_ohm_m_s": {"a": {"300 K": [0.073, 0.73, 7.0, 64], "600 K": [0.069, 0.69, 6.7, 63], "900 K": [0.066, 0.66, 6.5, 61]}, "c": {"300 K": [0.095, 0.94, 8.2, 51], "600 K": [0.077, 0.77, 7.1, 51], "900 K": [0.067, 0.66, 6.3, 50]}}, "undoped_seebeck_coefficient_microvolt_per_K": {"600 K": -64, "900 K": -34}, "undoped_seebeck_coefficient_with_scattering_by_density_of_states_microvolt_per_K": {"600 K": 215, "900 K": 115}, "undoped_seebeck_coefficient_by_axis_microvolt_per_K": {"a": {"600 K": -38, "900 K": -35}, "c": {"600 K": -113, "900 K": -30}}, "undoped_conductivity_over_relaxation_time_1e18_per_ohm_m_s": {"600 K": 5.1e-05, "900 K": 0.0056}, "undoped_conductivity_over_relaxation_time_by_axis_1e18_per_ohm_m_s": {"a": {"600 K": 5e-05, "900 K": 0.0056}, "c": {"600 K": 5.4e-05, "900 K": 0.0056}}, "undoped_carriers_of_each_sign_per_cm3": {"600 K": 380000000000000.0, "900 K": 4.3e+16}, "fermi_level_above_the_conduction_band_bottom_eV": {"300 K": [-0.08, -0.02, 0.07, 0.29], "600 K": [-0.22, -0.1, 0.03, 0.28], "900 K": [-0.39, -0.21, -0.02, 0.27]}, "conductivity_mass_in_electron_masses": {"300 K": [0.35, 0.35, 0.38, 0.48], "600 K": [0.39, 0.39, 0.41, 0.48], "900 K": [0.42, 0.43, 0.44, 0.49]}, "seebeck_mass_in_electron_masses": {"300 K": [1.0, 1.0, 1.0, 1.3], "600 K": [1.1, 1.1, 1.1, 1.3], "900 K": [1.2, 1.2, 1.2, 1.3]}, "highest_power_factor_over_relaxation_time_1e10_W_per_m_K2_s": {"300 K": 12, "600 K": 36, "900 K": 69}, "doping_at_that_power_factor_per_cm3": {"300 K": 9e+19, "600 K": 5e+20, "900 K": 8e+20}, "seebeck_coefficient_at_that_power_factor_microvolt_per_K": {"300 K": -134, "600 K": -112, "900 K": -122}, "gap_of_these_bands_eV": 1.23}, "structure": {"cell": {"a": 5.334, "c": 10.646}, "sites": [["Be", "4a", 0, 0, 0], ["Si", "4b", 0, 0, 0.5], ["As", "8d", 0.2331, 0.25, 0.125]], "relaxed_in": "r²SCAN", "starting_structure": "a calculated one from the Materials Project"}, "ground_state": {"method": "r²SCAN", "program": "dft", "energy_above_hull_meV_per_atom": 0, "magnetic_order": "none"}, "notes_on_the_results": {"notes": ["The bands have a gap of 1.23 eV, against a gap of 1.32 eV without spin–orbit coupling.", "Within 0.3 eV of their bottom, the conduction bands have minima at a point near k = (0.1, 0, 1) (4 valleys), at Γ (one valley, 0.02 eV higher), at a point near k = (0, 0, 0.93) (2 valleys, 0.17 eV higher) and at the zone-boundary point k = (0, 0, 1) (one valley, 0.19 eV higher). Here k is in the reciprocal axes of the conventional cell. Valleys with a barrier of under 15 meV between them count as one.", "The undoped values hang on the gap, and the coefficient above all on the assumption that electrons and holes have the same relaxation time. At 600 and 900 K the two sets disagree even in its sign, so the bands alone don't settle it. At 600 and 900 K they hold only for a perfect crystal, since a real one's defects can outnumber so few carriers. At 600 K the coefficient can be tens of μV/K off, since the sums count no state over 18 kT from the Fermi level. At 300 K the gap is too wide for the sums to give them."], "on_the_method": {"known_error": "In our only tests with gaps over 1 eV in r²SCAN, on three oxides and TiCoSb, whose gaps reach 2.2 eV, it fell short of all 14 measured coefficients, typically by a third."}}, "run_times": {"this_property": ["r²SCAN+SOC single point with band energies, 4 runs (8 atoms, 75 k-points): from 11 s (bands at 51 k-points) to 29 s (bands at 187 k-points) on 16 vCPUs (AMD EPYC), summing to 68 s.", "BoltzTraP2, band interpolation and Boltzmann transport (8 atoms, 16 bands, 343 irreducible k-points): 18 s on 4 vCPUs (AMD EPYC).", "BoltzTraP2, band interpolation and search for valleys (8 atoms, 16 bands, 343 irreducible k-points): 27 s on 4 vCPUs (AMD EPYC).", "Together these used 21 vCPU-minutes."]}}